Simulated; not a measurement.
{"material": "amorphous Si₅₉Al₄₁ oxynitride with 40% N", "family": "silicate, aluminate and oxynitride glasses", "design": {"Al": 41, "Mg": 0, "Sr": 0, "La": 0, "Y": 0, "Sc": 0, "Ta": 0, "Ti": 0, "nitrogen": 40}, "nominal_atomic_percent": {"Si": 23.64, "Al": 16.43, "O": 35.96, "N": 23.97}, "method": "A learned potential (a NEP fitted to r²SCAN) cooled 16 melts of about 398 atoms from 3910 K at 7 K/ps in LAMMPS. Anions were kept from pairing in the melts, and any percentage of N in the name is of the anions. The densities and neighbours are the potential's, at 300 K, over the 16 that stayed amorphous. The mean coordination counts the anions around a cation, which lie within 2.4 Å of Al and 2.1 Å of Si, or 0.1 Å more for nitrogen. The neighbours are counted in the same way. The rest are means over small cells, which the potential quenched faster. r²SCAN in the DFT code relaxed the atoms without spin, in a cell whose volume the potential had set, and HSE06 was run on the result. A gap lies between a cell's highest filled and lowest empty levels at Γ, so tail and defect states count. The formation energy is from the elements' crystals and O₂ and N₂ molecules, with no correction. The quench is many orders of magnitude faster than any real melt's, and the glass has no hydrogen or pores, so a deposited film may be denser or lighter. This composition may crystallise, unmix or lose nitrogen when it is really melted.", "check_against_measurements": {"summary": "This method's density was compared with 56 measurements on bulk silicate, aluminate and oxynitride glasses, of which 23 were new after the potential's last refit. It was 4% low on average and 11% low at worst, in the only glass with Ta, and a change between two glasses was off by 3.7% (root mean square). Only one glass had Ti, and every one with nitrogen also had Mg, Sr, Sc, Y or La. The number density is the same quantity over the known mean mass, so it has the same errors. No deposited film was compared, and nor was any gap, formation energy or coordination number.", "properties": {"density": {"bar": "met", "least_change_taken_as_resolved": "8%"}, "number density": {"bar": "met", "least_change_taken_as_resolved": "8%"}}}, "density_g_per_cm3": {"mean": 2.785, "standard_error": 0.015}, "atoms_per_nm3": {"mean": 83.091, "standard_error": 0.452}, "mean_coordination": {"mean": 4.109, "standard_error": 0.011}, "formation_energy_ev_per_atom": {"mean": -2.167, "standard_error": 0.006}, "r2scan_gap_ev": {"mean": 3.406, "standard_error": 0.106}, "hse06_gap_ev": {"mean": 4.324, "standard_error": 0.104}, "each_glass_density_g_per_cm3": [2.838, 2.785, 2.811, 2.82, 2.826, 2.873, 2.691, 2.638, 2.817, 2.713, 2.772, 2.812, 2.759, 2.823, 2.765, 2.812], "neighbours": {"Al": {"O": {"number": 2.682, "distance_angstrom": 1.837}, "N": {"number": 1.582, "distance_angstrom": 1.903}}, "Si": {"O": {"number": 1.883, "distance_angstrom": 1.654}, "N": {"number": 2.118, "distance_angstrom": 1.731}}}, "small_cells": {"asked": 6, "relaxed": 6, "with_hse06": 6, "whose_relaxation_ended_early": 0, "with_crystalline_order": 0}, "run_times": ["a learned potential's quench at 7 K/ps in LAMMPS, 4 melts to a run, 4 runs (397 to 402 atoms): 5,567 to 5,626 s each on 4 vCPUs (AMD EPYC).", "a learned potential's quench of 6 small cells in LAMMPS (80 atoms): 333 s on 4 vCPUs (AMD EPYC).", "r²SCAN relaxation, 6 runs (80 to 82 atoms): 13 to 34 s each on 16 vCPUs (AMD EPYC).", "r²SCAN single point, 6 runs (80 to 82 atoms): 6 to 8 s each on 16 vCPUs (AMD EPYC).", "HSE06 single point, 6 runs (80 to 82 atoms): 11 to 17 s each on 16 vCPUs (AMD EPYC)."]}